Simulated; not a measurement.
{"formula": "CuBr", "space_group": "F-43m", "property": "relaxed structure and ground state", "method": {"name": "r²SCAN+D4", "program": "dft", "in_general": "The crystal is relaxed with density functional theory in a plane-wave PAW code, using r²SCAN+D4, with spin. That is r²SCAN, a meta-GGA functional, with the D4 correction for dispersion forces. DFT starts from a learned potential's guess (PET-MAD or PET-OMat) where that lies near the starting structure, and from the starting structure too where the guess goes far. A few collinear magnetic orders are tried wherever a moment survives, and the relaxation keeps the starting symmetry unless such an order lowers it. All this is at 0 K, for perfectly ordered crystals, without zero-point energy, spin–orbit coupling or a Hubbard U. D4 adds an attraction between pairs of atoms, whose strength goes by their elements, their numbers of neighbours and their estimated charges, and a term for triples. For many elements the pairs' strength can change abruptly with the number of neighbours, which put steps of up to 40 meV per atom in the energies of their measured crystals as we scaled the cells. Such steps turned up with Be, Na, Mg, K, Ca, Cr, Mn, Fe, Co, Ni, Rb, Sr, Tc, Ru, Pd, In, Sn, Cs, Ba, Eu, Re, Os, Tl and Pb, though seldom with some of them. Smaller ones, of up to about 7 meV per atom, also turned up with some of the other elements, most often Mo and W.", "caveats": ["r²SCAN binds monovalent Cu in halides too weakly against divalent Cu and the metal, by 0.3 to 0.5 eV for each Cu atom in our tests against measurement. So it makes the real CuCl, CuBr and CuI unstable, and halides with less Cu too stable."]}, "notes": ["r²SCAN binds monovalent Cu in halides too weakly against divalent Cu and the metal, by 0.3 to 0.5 eV for each Cu atom in our tests against measurement. So it makes the real CuCl, CuBr and CuI unstable, and halides with less Cu too stable."], "structure": {"cell": {"a": 5.627}, "sites": [["Cu", "4a", 0, 0, 0], ["Br", "4c", 0.25, 0.25, 0.25]], "relaxed_in": "r²SCAN+D4", "starting_structure": "a measured one from the Crystallography Open Database", "before_relaxation": {"space_group": "F-43m", "cell": {"a": 5.695}, "sites": [["Cu", "4a", 0, 0, 0], ["Br", "4c", 0.25, 0.25, 0.25]]}}, "values": {"volume_Å3_per_atom": 22.27, "density_g_per_cm3": 5.35, "formation_energy_eV_per_atom": -0.302, "band_gap_eV": 0.93, "least_direct_gap_eV": 0.93, "magnetic_order": "none"}, "measured": ["Measured at an unlisted temperature: a = 5.695 Å (Hull and Keen, Physical Review B, 1994; COD 9013929). The relaxed volume is 3.5% smaller."], "notes_on_the_results": {"notes": ["Relaxed CuBr: space group F-43m, 2 atoms in the primitive cell, 22.27 Å³ per atom, 5.35 g/cm³", "Neighbours: Cu has 4 Br at 2.44 Å [CuBr₄ tetrahedron]. Br has 4 Cu at 2.44 Å. The shortest Cu–Cu distance is 3.98 Å.", "Formation energy: −0.302 eV per atom, from fcc Cu (space group Fm-3m) and solid Br₂ (space group Cmce).", "Magnetism: no moments. No lower state came from starting with parallel or opposed spins.", "Band gap (r²SCAN+D4): 0.93 eV, direct, at Γ."]}, "run_times": {"this_calculation": ["r²SCAN+D4 single point, 6 runs: from 1 s (2 atoms, 8×8×8 k-mesh, light settings) to 8 s (4 atoms, 256 k-points, spin-polarised, light settings) on 4 vCPUs, summing to 19 s.", "r²SCAN+D4 relaxation (2 atoms, 432 k-points, 4 steps): 5 s on 4 vCPUs (Intel Xeon).", "r²SCAN+D4 single point with band energies, 2 runs (2 atoms, 8×8×8 k-mesh): 1 s (bands at 2 k-points) and 10 s (bands at 108 k-points) on 4 vCPUs (Intel Xeon).", "Together these used 2.3 vCPU-minutes."]}}